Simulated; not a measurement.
{"formula": "ZnInAlTe4", "space_group": "I-4", "property": "Bader charges", "method": {"name": "r²SCAN+rVV10, with Bader's analysis of the density", "program": "our DFT code", "known_error": "In our tests on over 100 crystals, our DFT code's and VASP's mean charges of an element differed by 0.01 e in the median, and by about 0.3 e at most, in perchlorates, where our DFT code's match a calculation with all the electrons."}, "notes": ["A Bader charge is not an oxidation state: in a salt it's usually smaller, and in an alloy it also counts how the atoms share the space.", "Our own script averages the atoms' charges, and gives any maximum of the density on a bond between two like atoms of a non-metal or metalloid to those atoms.", "The values leave out spin–orbit coupling.", "The remaining notes are on the crystal's structure and ground state.", "The gap in r²SCAN+rVV10 is typically 20 to 30% too narrow, by our tests.", "With spin–orbit coupling a gap in r²SCAN+rVV10 is usually too narrow, so it needn't be nearer the real one than the gap without."], "structure": {"cell": {"a": 6.027, "c": 12.259}, "sites": [["Zn", "2a", 0, 0, 0], ["In", "2c", 0, 0.5, 0.25], ["Al", "2b", 0, 0, 0.5], ["Te", "8g", 0.2211, 0.2749, 0.627]], "relaxed_in": "r²SCAN+rVV10", "starting_structure": "a calculated one from the Open Quantum Materials Database"}, "values": {"mean_charges_e": {"Zn": 0.58, "In": 0.81, "Al": 1.98, "Te": -0.84}, "mean_basin_volumes_Å3": {"Zn": 17.2, "In": 24.1, "Al": 8.6, "Te": 43.2}}, "ground_state": {"method": "r²SCAN+rVV10", "program": "our DFT code", "energy_above_hull_meV_per_atom": 1, "magnetic_order": "none"}, "run_times": {"this_property": ["Our DFT code, r²SCAN+rVV10 single point with Bader charges (7 atoms, 200 k-points): 31 s on 4 vCPUs (AMD EPYC)."]}}